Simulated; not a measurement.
{"formula": "Ca3Ta2O8", "space_group": "C2/c", "property": "orbital make-up of the electronic states", "method": {"name": "r²SCAN, with Löwdin's projections of the states", "program": "our DFT code", "known_error": "In our tests on 61 crystals, our DFT code and VASP agreed within 0.05 eV on a centre and 1 point on a share nine times in ten, but another choice of orbitals often changes a share by 10 to 60% of itself, and typically moves a centre by 0.1 eV, or by 0.3 for an early metal's d and 0.7 for a metal's p."}, "notes": ["Our DFT code projects the states on free atoms' orbitals, made orthogonal by Löwdin's method, and our own script averages over energy, so counts and shares are approximate.", "A shell's centre is the mean energy of the middle 80% of its filled states, over all its element's atoms, and its marks are the means around their 10% and 90% points. Its count includes its share of the bonds, so a formally empty shell has one too.", "What a shell has below the lowest energy that is counted, as in the 2s bands of N, O and F, is left out, so its count can be short.", "Energies are from the valence-band top, and states are counted down to −12 eV. A shell may have gaps between its marks, so its centre is a mean and needn't be a level. Weight in a distant band can pull a mark far out, and the centre too.", "The shares of the highest filled and the lowest empty state are means over any states that are degenerate with them. Those within 0.3 eV can differ, since a flatter band nearby can outweigh that state.", "The rest of the states lies in shells that aren't named, such as most elements' outer s, or in no orbital, as between the atoms. Most metals' empty p shells aren't projected on, so their neighbours' counts and shares take in part of that weight.", "The empty d shell of Ca is projected on for the shares, and not for the counts.", "The d shell of Ca is wide enough to take in part of the neighbours' states, so its weight in the filled states can be too high.", "These states are calculated without spin–orbit coupling, which would split Ta 5d.", "The remaining notes are on the crystal's structure and ground state.", "In a wide-gap oxide of Ti, V, Nb, Ta, Mo or W, the gap in r²SCAN is typically 0 to 15% below the measured edge of absorption, by our tests."], "caution": "The crystal's structure or ground state is in some doubt; see the notes after the results.", "values": {"filled_shells": {"Ta 5d": {"electrons_per_atom": 2.3, "centre_eV": -3.38, "lower_mark_eV": -4.3, "upper_mark_eV": -1.7}, "O 2p": {"electrons_per_atom": 5.1, "centre_eV": -1.94, "lower_mark_eV": -4.0, "upper_mark_eV": -0.5}}, "shares_within_0.3_eV_of_the_valence_band_top_percent": {"O 2p": 94, "Ca 3d": 3, "Ta 5d": 1, "the rest": 2}, "shares_within_0.3_eV_of_the_conduction_band_bottom_percent": {"Ta 5d": 74, "O 2p": 14, "Ca 3d": 8, "the rest": 4}, "shares_of_the_highest_filled_state_percent": {"O 2p": 93, "Ca 3d": 4, "Ta 5d": 1, "the rest": 2}, "shares_of_the_lowest_empty_state_percent": {"Ta 5d": 70, "Ca 3d": 12, "O 2p": 12, "the rest": 5}}, "structure": {"cell": {"a": 9.974, "b": 8.774, "c": 9.088, "beta": 113.41}, "sites": [["Ca", "4e", 0, 0.2223, 0.25], ["Ca", "8f", 0.1695, 0.0663, 0.0018], ["Ta", "8f", 0.0764, 0.3576, 0.6214], ["O", "8f", 0.023, 0.4199, 0.1122], ["O", "8f", 0.0602, 0.1583, 0.5293], ["O", "8f", 0.1228, 0.3117, 0.8566], ["O", "8f", 0.2227, 0.0955, 0.3169]], "relaxed_in": "r²SCAN", "starting_structure": "a calculated one from the Alexandria database"}, "ground_state": {"method": "r²SCAN", "program": "our DFT code", "energy_above_hull_meV_per_atom": 58, "magnetic_order": "none"}, "notes_on_the_results": {"notes": ["The remaining notes are on the crystal's structure and ground state.", "Another structure of this formula, one from the Materials Project in space group I4_1/a, lies 33 meV per atom below the crystal."]}, "run_times": {"this_property": ["Our DFT code, r²SCAN single point with density of states, 2 runs (26 atoms, 48 k-points, 567-point k-mesh for the density of states): 44 to 45 s each on 16 vCPUs (AMD EPYC).", "Of these, the runs added for the analysis of the shells (methods run: r²SCAN) used 12 vCPU-minutes.", "Of these, the runs added for the analysis of the band edges (methods run: r²SCAN) used 12 vCPU-minutes.", "A calculation may also rest on runs that weren't added for it."]}}